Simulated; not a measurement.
{"formula": "La4PdGa", "space_group": "C2/c", "property": "relaxed structure and formation energy", "method": {"name": "r²SCAN", "program": "dft", "known_error": "On alloys and other crystals with few anions or none in our tests, it missed measured formation enthalpies by 0.05 eV per atom and volumes by 1.5% on average. Its competing phases and elements may have used any of our builds. Put on one zero, their energies agreed within 0.13 meV per atom in nine of ten, but about one magnetic run in fifty ended in another state."}, "notes": ["The hull is built from a list of measured and predicted phases of these elements, in the same method. Most of those were relaxed by a learned potential and then loosely by DFT, which in a few left the potential's cell as it was.", "In our tests the cohesive energies of 22 transition metals missed by 0.4 eV per atom on average, and a compound carries its elements' errors in proportion.", "The states at the Fermi level are averaged over about 0.1 eV.", "A label such as La1 counts that element's sites, in the structure's order.", "The formation energy is relative to double hcp La, fcc Pd (ferromagnetic in r²SCAN, unlike the real metal; the moments lower that metal by about 10 meV per Pd atom) and α-Ga.", "Our list of phases has no other structure of this formula, so none was compared."], "structure": {"cell": {"a": 8.928, "b": 14.421, "c": 6.107, "beta": 116.69}, "sites": [["La", "8f", 0.1204, 0.1956, 0.0791], ["La", "8f", 0.2066, 0.4271, 0.3303], ["Pd", "4e", 0, 0.9979, 0.25], ["Ga", "4e", 0, 0.6184, 0.25]], "relaxed_in": "r²SCAN", "before_relaxation": {"source": "a calculated one from the Alexandria database", "space_group": "C2/c", "cell": {"a": 8.953, "b": 14.338, "c": 6.107, "beta": 116.09}, "sites": [["La", "8f", 0.1203, 0.1935, 0.0796], ["La", "8f", 0.2049, 0.4263, 0.3275], ["Pd", "4e", 0, 0.9964, 0.25], ["Ga", "4e", 0, 0.6193, 0.25]]}}, "values": {"formation_energy_eV_per_atom": -0.487, "energy_above_hull_meV_per_atom": 58, "cohesive_energy_eV_per_atom": 4.26, "band_gap_eV": 0.0, "states_at_fermi_level_per_eV_per_atom": 0.88, "unenhanced_sommerfeld_coefficient_mJ_per_K2_per_mol_of_atoms": 2.07, "density_g_per_cm3": 6.92, "volume_Å3_per_atom": 29.27, "magnetic_order": "none", "dimensions_of_bonding": 3, "is_polar": false, "nearest_neighbours_Å": {"La–Pd": 2.93, "La–Ga": 3.23}, "neighbours": {"La1": "2 Ga at 3.23 and 3.26 Å, 7 La at 3.28 to 3.90 Å and 2 Pd at 3.32 and 3.37 Å", "La2": "2 Pd at 2.93 and 3.05 Å, 3 Ga (1 at 3.23, 1 at 3.24 and 1 at 3.83 Å) and 7 La at 3.37 to 3.90 Å", "Pd": "8 La at 2.93 to 3.37 Å and 2 Pd at 3.05 Å", "Ga": "10 La (8 at 3.23 to 3.26 and 2 at 3.83 Å)"}, "lowest_mixture_of_other_formulas": [{"formula": "La7Pd3", "space_group": "P6_3mc", "share_of_atoms": 0.556, "formation_energy_eV_per_atom": -0.534, "structure_is_from": "the Materials Project"}, {"formula": "La5Ga3", "space_group": "P4/ncc", "share_of_atoms": 0.444, "formation_energy_eV_per_atom": -0.557, "structure_is_from": "the Materials Project"}], "energy_above_that_mixture_meV_per_atom": 58}, "notes_on_the_results": {"notes": ["DFT reaches this structure both by itself and after a learned potential has taken the relaxation's first steps. No distortion of lower symmetry was looked for, except any that an order of spins or orbitals brings, so the crystal may be unstable against one.", "No lower state came from starting with parallel or opposed spins."]}, "run_times": {"relaxation_and_ground_state": ["The learned potential PET-MAD, first guess at the structure, which DFT may not use (12 atoms): 16 s on 4 vCPUs (AMD EPYC).", "r²SCAN single point, 3 runs (12 atoms): from 19 s (96 k-points, light settings) to 68 s (36 k-points, spin-polarised) on 4 vCPUs (AMD EPYC), summing to 2.1 min.", "r²SCAN single point, 16 runs (12 atoms): from 13 s to 34 s (both of those: 96 k-points, spin-polarised, light settings) on 16 vCPUs, summing to 6.7 min.", "r²SCAN relaxation, 2 runs (12 atoms): 12 s (54 k-points, 4 steps) and 39 s (135 k-points, 9 steps) on 16 vCPUs (AMD EPYC).", "r²SCAN single point with band energies (12 atoms, 144 k-points, bands at 188 k-points): 40 s on 16 vCPUs (Intel Xeon).", "Together these used 2.3 vCPU-hours."]}}